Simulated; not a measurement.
{"conductor": "TiB2 (AlB2 type)", "boundary": "(21-33) twin boundary", "disorientation_deg": 88, "series": ["The resistance of grain boundaries in TiB2 (AlB2 type): twins by 180° about the boundary's normal", "The resistance of the (21-33) twin boundary in AlB2 type conductors"], "method": "Landauer transmission at zero bias between two semi-infinite perfect crystals, from plane-wave PAW DFT in our DFT code, in r²SCAN, PBEsol and LAK (the meta-GGA of Lebeda, Aschebrock and Kümmel), all on one structure. The junction's potential comes from a slab of 279 atoms, with about 25 Å or more of each crystal, k-points that span 57 Å or more, Fermi–Dirac occupations at 300 K and no search for lower electronic states. Each crystal's potential comes from a bulk run of its own. The plane waves fade out smoothly around 360 eV in r²SCAN, 330 eV in PBEsol and 570 eV in LAK. The conductance per area, G, is averaged over the electrons' energies at 300 K, with the atoms at rest, and is summed over 2,677 inequivalent k-points in r²SCAN, which the program refined. With G₁ and G₂ the perfect crystals' ballistic conductances, the specific resistance is 1/G − (1/G₁ + 1/G₂)/2, a formula that takes the arriving electrons' directions to be randomised. 1 fΩ m² is 10⁻¹⁵ Ω m². In r²SCAN, PBEsol and LAK we left out the program's second self-consistent run, at 300 K and on refined k-points.", "structure_found_by": "The clean boundary is flat, ordered and at 0 K. 289 trials on interatomic potentials, ranked by the learned potential PET-MAD, proposed its forms, at the crystal's own composition. r²SCAN relaxed the best in a periodic bicrystal, whose boundaries are about 13 Å apart, and this is the lowest that ended soundly, or the simplest that ties with it. It was then set between two perfect crystals at r²SCAN's lattice, which were held at the offset of that bicrystal's grains, and r²SCAN relaxed the 19 Å between them again, in a slab with about 7 Å or more of each.", "tests": "On 15 ordered grain boundaries in 11 conductors, 25 Å of each crystal in the slab changed the resistance by at most 0.5%. Relaxing a region about 10 Å thicker around each of those boundaries changed its resistance by at most 2%. As a second code, SIESTA with TBtrans repeated 200 of our smaller ordered boundaries in PBEsol, on the same structures and by the same formula. Of those, 95 had a guest, and 183 were drawn at random. It gave no result on 2 more. Our DFT code's whole resistance differed from SIESTA's by a median 1.3%, and by at most 20%.", "lab_check": "We found no usable measurement of the resistance of a boundary or fault in such a compound. On elemental metals' clean boundaries this method missed its lab check, as in earlier studies, since real polycrystals resisted up to several times as much.", "results": {"r²SCAN": {"specific_resistance_fOhm_m2": 4.5, "conductance_per_fOhm_m2": 0.1324, "perfect_crystal's_ballistic_conductance_per_fOhm_m2": 0.327, "percent_of_channels_reflected": 59.6, "program's_estimate_of_the_k_sum's_error_in_the_conductance_percent": 0.7}, "PBEsol": {"specific_resistance_fOhm_m2": 4.46, "conductance_per_fOhm_m2": 0.1323, "perfect_crystal's_ballistic_conductance_per_fOhm_m2": 0.323, "percent_of_channels_reflected": 59.0, "program's_estimate_of_the_k_sum's_error_in_the_conductance_percent": 0.7}, "LAK": {"specific_resistance_fOhm_m2": 4.41, "conductance_per_fOhm_m2": 0.1355, "perfect_crystal's_ballistic_conductance_per_fOhm_m2": 0.337, "percent_of_channels_reflected": 59.8, "program's_estimate_of_the_k_sum's_error_in_the_conductance_percent": 0.7}}, "range_across_methods_as_percent_of_their_mean": 1.9, "resistivity_that_one_such_boundary_across_a_line_every_10_nm_would_add_uOhm_cm": {"r²SCAN": 45.0, "PBEsol": 44.6, "LAK": 44.1}, "copper_calculated_likewise": {"boundary": "Σ5 (210)[001] symmetric tilt boundary", "specific_resistance_fOhm_m2": {"r²SCAN": 0.142, "PBEsol": 0.14, "LAK": 0.146}, "this_boundary's_over_that": {"r²SCAN": 32, "PBEsol": 32, "LAK": 30}}, "the_boundary": {"about": "In r²SCAN, for the clean boundary in the periodic bicrystal. A bond joins unlike atoms within 2.97 Å. An atom is disturbed if its neighbours lie, as a root mean square, over a tenth of the shortest bond from their places in either grain.", "lattice_constants_A": [3.025, 3.025, 3.222], "energy_J_m2": 3.642, "excess_volume_A3_per_A2": 0.5, "repeat's_area_A2": 35.1, "the_boundary's_plane_is": "no mirror or glide plane", "disturbed_atoms_per_nm2": 51.3, "net_bonds_missing_per_nm2": 28.5, "shortest_distances_A": {"bicrystal": {"B–B": 1.68, "B–Ti": 2.22, "Ti–Ti": 2.8}, "bulk": {"B–B": 1.75, "B–Ti": 2.38, "Ti–Ti": 3.02}}}, "its_electrons": {"method": "r²SCAN", "percent_reflected_at_0.15_eV_below_the_Fermi_level_at_it_and_0.15_eV_above": [58, 60, 62], "least_and_most_Bader_charge_e": {"between_the_crystals": {"B": [-1.04, -0.59], "Ti": [1.45, 1.57]}, "in_the_lower_crystal": {"Ti": 1.54, "B": -0.77}}}, "structure": {"repeat_in_the_plane_A": [[4.4195, 0.0, 0.0], [1.0351, 7.9356, 0.0]], "lower_crystal": {"fills_the_heights_below_A": 3.378, "vectors_A": [[-4.4195, 0.0, 0.0], [-1.0351, -7.9356, 0.0], [1.0351, 2.7473, 0.728]], "atoms_A": [["Ti", 1.167, 2.268, 4.47], ["B", 1.027, 3.439, 6.533], ["B", 1.027, 1.71, 6.776]]}, "atoms_between_A": [["B", 2.341, 0.386, 3.624], ["Ti", 1.166, 7.457, 3.744], ["B", 3.376, 6.592, 3.864], ["B", 3.376, 3.134, 4.349], ["Ti", 1.165, 2.269, 4.469], ["B", 3.375, 1.402, 4.593], ["B", 4.411, 5.881, 5.079], ["Ti", 2.202, 5.016, 5.203], ["B", 4.41, 4.152, 5.32], ["B", 4.409, 0.692, 5.807], ["Ti", 3.235, 7.762, 5.927], ["B", 1.026, 6.899, 6.05], ["B", 1.026, 3.441, 6.531], ["Ti", 3.236, 2.576, 6.652], ["B", 1.025, 1.709, 6.775], ["B", 2.06, 6.188, 7.269], ["Ti", 4.271, 5.328, 7.39], ["B", 2.058, 4.464, 7.508], ["B", 2.058, 0.994, 7.99], ["Ti", 4.267, 0.122, 8.109], ["B", 3.094, 7.198, 8.243], ["B", 3.099, 3.753, 8.711], ["Ti", 0.879, 2.89, 8.819], ["B", 3.096, 2.013, 8.951], ["B", 4.124, 6.497, 9.482], ["Ti", 1.912, 5.626, 9.607], ["B", 4.126, 4.779, 9.721], ["B", 4.131, 1.304, 10.175], ["Ti", 1.905, 0.451, 10.293], ["B", 5.17, 7.484, 10.453], ["B", 0.754, 4.059, 10.894], ["Ti", 2.934, 3.214, 10.924], ["B", 0.74, 2.366, 11.127], ["B", 1.803, 6.763, 11.691], ["Ti", 3.981, 5.902, 11.899], ["B", 1.723, 4.992, 12.118], ["B", 1.806, 1.711, 12.382], ["Ti", 4.034, 0.795, 12.427], ["B", 2.866, 7.879, 12.459], ["B", 0.751, 2.605, 13.564], ["B", 0.757, 4.359, 13.647], ["Ti", 2.949, 3.454, 13.718], ["B", 5.196, 7.889, 14.505], ["Ti", 1.93, 0.783, 14.519], ["B", 4.148, 1.638, 14.593], ["B", 4.141, 5.13, 14.874], ["Ti", 1.921, 5.984, 15.093], ["B", 4.147, 6.823, 15.282], ["B", 3.101, 2.378, 15.776], ["Ti", 0.89, 3.258, 15.872], ["B", 3.115, 4.112, 15.951], ["B", 3.114, 7.53, 16.509], ["Ti", 4.277, 0.474, 16.66], ["B", 2.074, 1.342, 16.757], ["B", 2.073, 4.812, 17.183], ["Ti", 4.287, 5.665, 17.322], ["B", 2.069, 6.53, 17.454], ["B", 1.04, 2.059, 17.955], ["Ti", 3.25, 2.93, 18.065], ["B", 1.044, 3.787, 18.177], ["B", 1.04, 7.238, 18.687], ["Ti", 2.213, 0.171, 18.814], ["B", 4.424, 1.039, 18.926], ["B", 4.426, 4.499, 19.396], ["Ti", 2.216, 5.359, 19.517], ["B", 4.425, 6.224, 19.648], ["B", 3.39, 1.752, 20.136], ["Ti", 1.182, 2.617, 20.255], ["B", 3.392, 3.48, 20.374], ["B", 3.391, 6.935, 20.863], ["Ti", 1.179, 7.801, 20.987], ["B", 2.356, 0.731, 21.104], ["B", 2.357, 4.191, 21.589], ["Ti", 4.567, 5.054, 21.708], ["B", 2.356, 5.919, 21.831]], "upper_crystal": {"fills_the_heights_above_A": 22.076, "vectors_A": [[4.4195, 0.0, 0.0], [1.0351, 7.9356, 0.0], [-1.0351, -2.7473, 0.728]], "atoms_A": [["Ti", 4.288, 5.668, 17.344], ["B", 4.427, 4.496, 19.407], ["B", 4.427, 6.226, 19.649]]}}, "run_times": ["r²SCAN relaxation between two leads, in our DFT code (135 atoms): 108 s on 32 vCPUs (AMD EPYC 9755).", "r²SCAN transmission in our DFT code (279 atoms): 8,380 s on 32 vCPUs (AMD EPYC 9755).", "PBEsol transmission in our DFT code (279 atoms): 5,558 s on 32 vCPUs (AMD EPYC).", "LAK transmission in our DFT code, in which at least one calculation stopped for want of memory: 1,195 s on 32 vCPUs (AMD EPYC 9755).", "LAK transmission in our DFT code (279 atoms): 506 s on one H100."]}